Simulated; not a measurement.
{"formula": "K3SrNi2F9", "space_group": "P-3m1", "property": "Bader charges", "method": {"name": "r²SCAN+U (U = 2.4 eV on Ni), with Bader's analysis of the density", "program": "our DFT code", "known_error": "In our tests on over 100 crystals, our DFT code's and VASP's mean charges of an element differed by 0.01 e in the median, and by about 0.3 e at most, in perchlorates, where our DFT code's match a calculation with all the electrons."}, "notes": ["A Bader charge is not an oxidation state: in a salt it's usually smaller, and in an alloy it also counts how the atoms share the space.", "Our own script averages the atoms' charges, and gives any maximum of the density on a bond between two like atoms of a non-metal or metalloid to those atoms.", "The remaining notes are on the crystal's structure and ground state.", "In our tests on five chlorides and bromides, the gap in r²SCAN with a U was up to 1.5 eV too narrow. We have tested no fluoride, whose gap may be several eV too narrow.", "r²SCAN+U can choose the wrong magnetic order, or give one to a crystal that really has none."], "values": {"mean_charges_e": {"K": 0.9, "Sr": 1.69, "Ni": 1.49, "F": -0.82}, "mean_basin_volumes_Å3": {"K": 19.5, "Sr": 16.5, "Ni": 8.7, "F": 15.1}}, "structure": {"cell": {"a": 5.852, "c": 7.716}, "sites": [["K", "1a", 0, 0, 0], ["K", "2d", "1/3", "2/3", 0.2771], ["Sr", "1b", 0, 0, 0.5], ["Ni", "2d", "1/3", "2/3", 0.8483], ["F", "3e", 0.5, 0, 0], ["F", "6i", 0.1743, 0.8257, 0.7009]], "relaxed_in": "r²SCAN+U (U = 2.4 eV on Ni)", "starting_structure": "a calculated one from the Alexandria database"}, "ground_state": {"method": "r²SCAN+U", "program": "our DFT code", "energy_above_hull_meV_per_atom": 58, "magnetic_order": "antiferromagnetic"}, "run_times": {"this_property": ["Our DFT code, r²SCAN+U single point with Bader charges (15 atoms, 240 k-points, spin-polarised): 36 s on 16 vCPUs (Intel Xeon)."]}}